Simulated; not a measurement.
{"material": "Al0.75Sc0.25N with Zn on 2.08% of the cation sites and Hf on 2.08% of the cation sites, stress-free", "series": ["Al0.75Sc0.25N with 1 X on cation sites and 1 Hf on cation sites, in a cell of 48 formula units, stress-free: the element X changes", "Al0.75Sc0.25N with 1 Zn on cation sites and 1 X on cation sites, in a cell of 48 formula units, stress-free: the element X changes", "Al0.75Sc0.25N with n Zn on cation sites and n Hf on cation sites, in a cell of 48 formula units, stress-free: the number n changes"], "method": "Plane-wave PAW DFT in our DFT code, with static nuclei, in a neutral periodic cell of 48 formula units, Al34Sc12HfZnN48. Structures were searched with the learned potential PET-MAD, which also proposed the steps, and relaxed on r²SCAN+rVV10's forces at the k-point (¼, ¼, ¼). Values in r²SCAN, PBEsol and LDA are each relaxed again in that functional, on its own lattice, and HSE06's are single points on the r²SCAN+rVV10 structures. Energies, gaps and charges are taken on four k-points that include Γ, after a search for lower electronic states, which also tries spin in the main method, and in the others if the gap is narrow. A gap is between the last filled and the first empty level there, a defect's included. The smooth cutoff is centred at 570 eV, or 510 eV in HSE06. The cell's size and c/a are free, and it keeps its hexagonal shape. The cations are in one fixed quasi-random arrangement. Coordinations are Hoppe's effective ones, with their weighted bond lengths. The dopants' and vacancies' sites aren't searched again in the reversed state, so it can differ in energy. Uniform reversal is a climbing elastic band on which the columns of atoms along c are held in step. The atoms are otherwise free. A barrier is its top over the starting state. That top wasn't tested for a second unstable direction, so a lower way may lie beside it. The polarisation is half the charge that a reversal moves along c, by Berry phases. Those phases, and the images' and the reversed state's energies, are at (¼, ¼, ¼). The steepest slope is the field along c at which the band's own path would run downhill throughout. Nothing is relaxed in a field, so it only estimates the intrinsic coercive field. Real films switch by nuclei and moving walls, at lower fields. The free path holds no atoms, and its barrier depends on the cell's size. It was searched with PET-MAD, on which its way between the saddles rests. The other methods have only the saddle that is highest in the main one.", "known_errors": ["The checks against measurements give mean differences, for r²SCAN+rVV10 unless another method is named. Our marks were set beforehand. A value's is in brackets, and changes between compositions or stresses have to be within 50% of their size, with 80% going the right way.", "The polarisation, against the remanent one of AlScN, AlBN, AlYN, AlGdN, GaScN and ZnMgO films: 7% off on 15 values (mark 10%); the changes are 37% off; 6 of 6 go the right way. This met our marks.", "The steepest slope of a uniform reversal's energy against its polarisation, in stress-free cells, against alloy films' coercive fields: 4.0 times as large on 9 values (mark 50%). This missed our marks. In clamped AlScN it's 6 times. Films switch by nuclei and moving walls.", "That slope's relative changes, against those of coercive fields: the changes are 39% off; 12 of 14 go the right way. This met our marks.", "Barriers have no measured values. Other dopants weren't checked, nor the effects of vacancies.", "VASP's r²SCAN+rVV10 differs by 1% on 6 barriers (of 228 meV per formula unit on average).", "In undoped crystals, on 24 barriers (of 409 meV per formula unit on average), the differences from the RPA are 3% for r²SCAN+rVV10, 4% for r²SCAN, 8% for PBEsol, 4% for LDA and 2% for HSE06.", "The free path is searched twice, the second time harder, and the lower sound one is kept. ", "Our DFT code warns that the Berry phases' mesh is coarse, but 2×2×4 k-points changed 7 polarisations by 0.2% at most.", "Another quasi-random arrangement of the dopants changed 12 uniform barriers by 4% on average, and 19 meV per formula unit at most."], "starting_state": {"r²SCAN+rVV10": {"a_A": 3.231, "c_A": 5.015, "c_over_a": 1.552, "mean_u": 0.391, "least_and_most_buckling_of_a_column_A": [0.34, 0.63], "volume_per_cation_site_A3": 22.68, "by_element": {"Al": {"coordination": 4.0, "bond_A": 1.901, "bader_charge_e": 2.5}, "Sc": {"coordination": 4.0, "bond_A": 2.076, "bader_charge_e": 1.89}, "Zn": {"coordination": 4.0, "bond_A": 2.036, "bader_charge_e": 1.08}, "Hf": {"coordination": 4.0, "bond_A": 2.053, "bader_charge_e": 2.35}, "N": {"coordination": 3.8, "bond_A": 1.934, "bader_charge_e": -2.31}}}, "gap_eV": {"r²SCAN+rVV10": 3.65, "HSE06": 4.57}}, "uniform_reversal": {"by the layered hexagonal structure": {"motion": "Each buckled layer flattens, and buckles the other way.", "barrier_meV_per_formula_unit": {"r²SCAN+rVV10": 113.7, "r²SCAN": 123.4, "PBEsol": 80.8, "LDA": 75.1, "HSE06": 111.5}, "polarisation_uC_per_cm2": {"r²SCAN+rVV10": 115.6, "r²SCAN": 116.0, "PBEsol": 114.3, "LDA": 115.2}, "steepest_slope_as_a_field_there_and_back_MV_per_cm": {"r²SCAN+rVV10": [16.6, 15.6], "r²SCAN": [17.8, 16.8], "PBEsol": [12.7, 11.9], "LDA": [12.3, 11.5]}, "reversed_state's_energy_meV_per_formula_unit": {"r²SCAN+rVV10": 6.7, "r²SCAN": 6.6, "PBEsol": 5.7, "LDA": 5.9}, "r²SCAN+rVV10": {"anions'_mean_travel_against_the_cations_A": 1.092, "effective_charge_of_an_anion_over_that_travel_e": -3.0, "images": {"charge_switched_uC_per_cm2": [0.0, 7.5, 18.0, 33.3, 55.1, 84.4, 117.7, 147.2, 176.6, 198.2, 213.4, 223.5, 231.2], "energy_meV_per_formula_unit": [0.0, 8.3, 31.6, 66.1, 99.3, 112.5, 109.7, 113.2, 99.9, 67.9, 35.4, 14.6, 6.7], "largest_force_left_eV_per_A": 0.06}}, "top": {"r²SCAN+rVV10": {"a_A": 3.383, "c_A": 4.361, "c_over_a": 1.289, "mean_u": 0.5271, "least_and_most_buckling_of_a_column_A": [-0.14, -0.08], "volume_per_cation_site_A3": 21.62, "by_element": {"Al": {"coordination": 4.2, "bond_A": 1.948, "bader_charge_e": 2.51}, "Sc": {"coordination": 4.7, "bond_A": 2.105, "bader_charge_e": 1.88}, "Zn": {"coordination": 4.1, "bond_A": 2.04, "bader_charge_e": 1.12}, "Hf": {"coordination": 4.7, "bond_A": 2.077, "bader_charge_e": 2.37}, "N": {"coordination": 4.3, "bond_A": 1.983, "bader_charge_e": -2.32}}}, "gap_eV": {"r²SCAN+rVV10": 2.31, "HSE06": 3.15}}}}, "lowest_free_path_found": {"search": "PET-MAD relaxed 10 paths, towards 1 reversed state. The one that was kept, by its r²SCAN+rVV10 top, began as the route by the layered hexagonal structure, taken by single columns. It has 19 high summits in PET-MAD, of which r²SCAN+rVV10 refined 1.", "barrier_meV_per_formula_unit": {"r²SCAN+rVV10": 70.3, "r²SCAN": 68.1, "PBEsol": 66.4, "LDA": 68.2, "HSE06": 66.7}, "r²SCAN+rVV10": {"barrier_eV_per_cell": 3.37, "barrier_over_the_lowest_uniform_one": 0.62, "columns_at_the_top": {"under a fifth of the way": 7, "on their way": 1, "over four fifths of the way": 16}}, "top": {"r²SCAN+rVV10": {"a_A": 3.255, "c_A": 4.999, "c_over_a": 1.536, "mean_u": 0.5359, "least_and_most_buckling_of_a_column_A": [-0.62, 0.6], "volume_per_cation_site_A3": 22.93, "by_element": {"Al": {"coordination": 3.9, "bond_A": 1.896, "bader_charge_e": 2.5}, "Sc": {"coordination": 4.0, "bond_A": 2.085, "bader_charge_e": 1.89}, "Zn": {"coordination": 4.0, "bond_A": 2.028, "bader_charge_e": 1.09}, "Hf": {"coordination": 4.0, "bond_A": 2.054, "bader_charge_e": 2.35}, "N": {"coordination": 3.8, "bond_A": 1.932, "bader_charge_e": -2.31}}}, "gap_eV": {"r²SCAN+rVV10": 3.17, "HSE06": 4.06}}}, "changes": {"from": "AlN with Sc on 25% of the cation sites, stress-free", "the barrier to uniform reversal by the layered hexagonal structure, in meV per formula unit": {"r²SCAN+rVV10": -3.7, "r²SCAN": -3.4, "PBEsol": -4.6, "LDA": -4.7, "HSE06": -3.8, "methods_agree_on_the_sign": "yes"}, "the barrier on the lowest free path found, in meV per formula unit": {"r²SCAN+rVV10": -4.9, "r²SCAN": -5.1, "PBEsol": -5.0, "LDA": -5.2, "HSE06": -5.6, "methods_agree_on_the_sign": "yes"}, "the polarisation that reverses by the layered hexagonal structure, in μC/cm²": {"r²SCAN+rVV10": -1.3, "r²SCAN": -1.3, "PBEsol": -1.3, "LDA": -1.4, "methods_agree_on_the_sign": "yes"}}, "r²SCAN+rVV10_structure_at_the_top_by_the_layered_hexagonal_structure": {"cell_A": [[10.15, 0.0, 0.0], [0.0, 11.72, 0.0], [0.0, 0.0, 8.722]], "fractional_positions": {"Al": "0.9968 0.0033 0.9643; 0.1565 0.2523 0.9676; 0.0002 0.1627 0.2171; 0.1665 0.4111 0.2098; 0.9962 0.0013 0.4663; 0.1571 0.2521 0.4627; 0.9971 0.1631 0.7136; 0.1578 0.4153 0.7195; 0.0015 0.5010 0.9778; 0.1598 0.9223 0.2200; 0.0016 0.5045 0.4503; 0.1578 0.7521 0.4603; 0.9972 0.6687 0.7177; 0.1590 0.9177 0.7109; 0.3281 0.1718 0.2151; 0.4988 0.4135 0.2135; 0.5052 0.2491 0.4607; 0.3312 0.4964 0.9633; 0.5051 0.7466 0.9591; 0.5019 0.9189 0.2189; 0.5040 0.7526 0.4718; 0.5054 0.9167 0.7123; 0.8368 0.2442 0.9690; 0.6706 0.1609 0.2244; 0.6720 0.9962 0.4627; 0.8348 0.2427 0.4620; 0.6709 0.1586 0.7075; 0.6672 0.5072 0.9756; 0.8344 0.7503 0.9603; 0.8402 0.9185 0.2212; 0.6676 0.5012 0.4551; 0.8400 0.7522 0.4695; 0.6735 0.6742 0.7099; 0.8369 0.9172 0.7096", "Sc": "0.1554 0.7523 0.9746; 0.3299 0.9985 0.9693; 0.5070 0.2498 0.9760; 0.3328 0.9998 0.4662; 0.3278 0.1730 0.7176; 0.5069 0.4175 0.7201; 0.3351 0.6671 0.2188; 0.3281 0.4921 0.4682; 0.3300 0.6710 0.7172; 0.6739 0.9938 0.9706; 0.8347 0.4104 0.2164; 0.6712 0.6748 0.2227", "Zn": "0.9979 0.6702 0.2105", "Hf": "0.8382 0.4163 0.7182", "N": "0.9988 0.0037 0.2331; 0.1601 0.2488 0.2285; 0.9990 0.1646 0.4800; 0.1483 0.4111 0.4814; 0.9985 0.0021 0.7275; 0.1466 0.2554 0.7323; 0.9974 0.1661 0.9807; 0.1636 0.4162 0.9785; 0.0111 0.4974 0.2232; 0.1650 0.7622 0.2326; 0.9998 0.6634 0.4920; 0.1526 0.9149 0.4776; 0.0065 0.5051 0.7358; 0.1538 0.7587 0.7270; 0.9838 0.6591 0.9633; 0.1523 0.9257 0.9842; 0.3333 0.0046 0.2280; 0.5025 0.2467 0.2327; 0.3298 0.1828 0.4737; 0.5150 0.4114 0.4758; 0.3320 0.9912 0.7253; 0.5157 0.2418 0.7271; 0.3203 0.1771 0.9843; 0.5029 0.4272 0.9822; 0.3317 0.4833 0.2257; 0.5005 0.7625 0.2387; 0.3314 0.6742 0.4781; 0.5123 0.9147 0.4805; 0.3216 0.4901 0.7320; 0.5130 0.7557 0.7233; 0.3431 0.6608 0.9759; 0.5007 0.9041 0.9818; 0.6696 0.9974 0.2346; 0.8358 0.2358 0.2355; 0.6687 0.1626 0.4733; 0.8336 0.4162 0.4760; 0.6708 0.9978 0.7231; 0.8322 0.2374 0.7263; 0.6816 0.1669 0.9889; 0.8339 0.4114 0.9766; 0.6571 0.4961 0.2248; 0.8395 0.7628 0.2396; 0.6699 0.6645 0.4827; 0.8360 0.9189 0.4805; 0.6753 0.5151 0.7366; 0.8341 0.7553 0.7210; 0.6704 0.6709 0.9748; 0.8484 0.9093 0.9803"}}, "run_times": ["one route's r²SCAN+rVV10 relaxations and elastic bands in our DFT code, with starts and steps from PET-MAD (96 atoms): 651 s on 8 vCPUs (AMD EPYC 9755).", "a search for paths with PET-MAD, and its r²SCAN+rVV10 saddles in our DFT code, 2 runs (96 atoms): 2,244 to 5,270 s each on 16 vCPUs (Intel Xeon 6975P-C).", "r²SCAN+rVV10 single points in our DFT code, with a search for lower electronic states and Bader charges (96 atoms): 808 s on 8 vCPUs (AMD EPYC 9755).", "the phases, bands and saddle relaxed again in r²SCAN, in our DFT code, with steps from PET-MAD (96 atoms): 451 s on 8 vCPUs (AMD EPYC 9755).", "r²SCAN single points in our DFT code, with a search for lower electronic states (96 atoms): 343 s on 8 vCPUs (AMD EPYC 9755).", "the phases, bands and saddle relaxed again in PBEsol, in our DFT code, with steps from PET-MAD (96 atoms): 348 s on 8 vCPUs (AMD EPYC 9755).", "PBEsol single points in our DFT code, with a search for lower electronic states (96 atoms): 72 s on 8 vCPUs (AMD EPYC 9755).", "the phases, bands and saddle relaxed again in LDA, in our DFT code, with steps from PET-MAD (96 atoms): 327 s on 8 vCPUs (AMD EPYC 9755).", "LDA single points in our DFT code, with a search for lower electronic states (96 atoms): 71 s on 8 vCPUs (AMD EPYC 9755).", "HSE06 single points in our DFT code, with a search for lower electronic states (96 atoms): 40 s on one H100.", "r²SCAN+rVV10 single points in our DFT code, with a search for lower electronic states and Berry phases (96 atoms): 510 s on 8 vCPUs (AMD EPYC 9755).", "r²SCAN single points in our DFT code, with a search for lower electronic states and Berry phases (96 atoms): 456 s on 8 vCPUs (AMD EPYC 9755).", "PBEsol single points in our DFT code, with a search for lower electronic states and Berry phases (96 atoms): 113 s on 8 vCPUs (AMD EPYC 9755).", "LDA single points in our DFT code, with a search for lower electronic states and Berry phases (96 atoms): 90 s on 8 vCPUs (AMD EPYC 9755)."]}